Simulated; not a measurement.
{"formula": "YCuO2", "space_group": "P6_3/mmc", "property": "point defect", "of": {"defect": "O vacancy"}, "method": {"name": "HSE06 supercell at one k-point, with the atoms held where r²SCAN left them after a search in PBEsol, and corrected for its size", "program": "VASP 6.6.1, with our DFT code for the band gap and the permittivities, and pydefect 0.10.1 for the correction", "known_error": "Seven anion vacancies' levels were 0.5 eV from measured ones on average."}, "notes": ["Charges from +2 to −4 were calculated, in a supercell of 72 atoms whose images lie 10.6 Å apart. There, at one mean-value k-point, away from Γ, VASP relaxed 14 defect structures with PBEsol, and then, with r²SCAN, the best at each charge that the defect held. A relaxation stops, often at its first step in the second functional, once it is predicted to gain under 4 meV more in the first or 8 meV in the second, and that gain is counted. One that runs out of steps may have up to 50 meV left. The size correction (after Kumagai and Oba) uses a static permittivity of 7.7 to 11.6 by axis.", "A charge more negative than −2 would be unusual for this defect, and isn't counted.", "Only the nearest neighbours are listed, so longer bonds may be left out.", "The remaining notes are on the crystal's structure and ground state.", "r²SCAN binds monovalent Cu in oxides too weakly against divalent Cu and the metal, by about 0.1 eV for each Cu atom in our test against measurement. So it makes Cu₂O unstable against CuO and Cu, though the real one is stable.", "r²SCAN puts Cu's and Ag's filled d levels too high, so such a compound's gap is typically 0.8 to 1.5 eV too narrow, and can close."], "caution": "Some of these results are doubtful; see the notes after them.", "values": {"host_band_gap_eV": 3.95, "stable_charges": null, "transition_levels": [{"charges": "+2/+1", "above_valence_band_eV": 0.87, "below_conduction_band_eV": 3.08}, {"charges": "+1/0", "above_valence_band_eV": 1.22, "below_conduction_band_eV": 2.73}, {"charges": "0/-2", "above_valence_band_eV": null, "below_conduction_band_eV": null}]}, "structure": {"cell": {"a": 3.533, "c": 11.329}, "sites": [["Y", "2a", 0, 0, 0], ["Cu", "2c", "1/3", "2/3", 0.25], ["O", "4f", "1/3", "2/3", 0.0904]], "relaxed_in": "r²SCAN", "starting_structure": "a calculated one from the Materials Project"}, "ground_state": {"method": "r²SCAN", "program": "our DFT code", "energy_above_hull_meV_per_atom": 20, "magnetic_order": "none"}, "notes_on_the_results": {"notes": ["VASP then ran HSE06 on seven of the defect's structures and on the perfect cell, with the atoms held. Those are the states that were stable in r²SCAN or might become so, and the hybrid hasn't tested any other charge. The valence-band top is the perfect cell's highest level, moved by r²SCAN's step from its k-point to the true top, and the gap of 3.9 eV is HSE06's by our DFT code.", "The study in r²SCAN has these doubts. At a charge of −2, but for the move of the conduction-band bottom to HSE06's, electrons are bound hardly more deeply than in the perfect crystal, if at all, and may lie on the host. So that charge isn't counted. At a charge of −4, but for the move of the conduction-band bottom to HSE06's, electrons are bound hardly more deeply than in the perfect crystal, if at all, and may lie on the host. So that charge isn't counted. Whether a charge more negative than 0 is stable isn't known, since that turns on an energy that this method can't give. The hybrid ran only on its structures, so a level beside a charge of −2 and −4 isn't settled here either.", "As the Fermi level rises through the gap, the defect's charge seems to go from +2 to +1, then 0, then −2, then −4. (+2/+1) lies 0.87 eV above the valence-band top and 3.08 eV below the conduction-band bottom. (+1/0) lies 1.22 eV above the valence-band top and 2.73 eV below the conduction-band bottom. (0/−2) isn't settled, and came out 3.20 eV above the valence-band top and 0.74 eV below the conduction-band bottom. It takes more than one electron at once (negative U), and there the charge −1 lies 0.41 eV higher. (−2/−4) isn't settled, and came out 3.80 eV above the valence-band top and 0.15 eV below the conduction-band bottom. It takes more than one electron at once (negative U), and there the charge −3 lies 0.15 eV higher.", "Counting from the valence-band top, the study from r²SCAN's energies, in the same gap, has (+2/+1) at 0.97 eV; (+1/0) at 1.33 eV; (0/−2) at 3.07 eV; (−2/−4) at 3.58 eV. Not all of that study's levels are settled.", "At a charge of +2, one Cu atom nearby moves 1.3 Å, and then has 1 O at 1.86 Å. At a charge of +1, with one unpaired electron and 66% of the atoms' spin on three Cu and two Y, its nearest Cu (at first 1.81 Å away) moves about 0.1 Å outwards. At a charge of 0, its nearest Cu (at first 1.81 Å away) moves about 0.3 Å inwards. At a charge of −2, its nearest Cu (at first 1.81 Å away) moves about 0.3 Å inwards. At a charge of −4, one Cu atom nearby moves 1.1 Å towards the site, and then has 2 O at 2.07 Å and 1 Cu at 2.46 Å, while 6 other Cu atoms move 0.6 to 1.0 Å.", "That near the conduction-band bottom, and at so high a charge, (−2/−4) may not lie in the gap at all, given the error of the correction for the cell's size. At a charge of −4 the defect has more electrons than its kind usually holds. The extra electrons may be trapped on the host's atoms beside it, and no run shows whether they would be lower if trapped far away.", "HSE06 often makes so wide a gap too narrow, by a few tenths of an eV or, in the widest, by over 2 eV, so levels may lie further from one edge or both than is given, and one just inside the true gap may be missed."]}, "run_times": {"this_property": ["Our DFT code, r²SCAN single point (8 atoms, 98 k-points): 5 s on 4 vCPUs (Intel Xeon 6975P-C).", "Our DFT code, HSE06 single point with band energies (8 atoms, 98 k-points, bands at 2 k-points): 18 s on 16 vCPUs (AMD EPYC).", "Our DFT code, r²SCAN single point with band energies (8 atoms, 192 k-points, bands at 4 k-points): 6 s on 4 vCPUs (AMD EPYC).", "Our DFT code, r²SCAN DFPT Γ-point phonons, permittivity and Born charges with their ground state (8 atoms, 98 k-points, further k-points of its own for the field's response): 65 s on 4 vCPUs (Intel Xeon Platinum 8259CL).", "pydefect, finite-size charge corrections, 24 runs: 2 to 4 s each on 4 vCPUs (AMD EPYC), summing to 55 s.", "Its runs, timed or not, include those on the perfect crystal, and the semilocal search for the defect's structures."]}}